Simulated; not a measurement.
{"formula": "CaBiGaO4", "space_group": "Cmcm", "property": "band gap", "method": {"name": "HSE06, without phonons or spin–orbit coupling, but for the values that name the coupling", "program": "dft", "known_error": "In our tests on 56 compounds of Tl, Pb or Bi, HSE06 without spin–orbit coupling missed the measured gap by 0.5 eV on average, and was usually too wide."}, "notes": ["HSE06's band edges were sought on its k-mesh, at points where the ground state's bands lie at or near their edges, and where its own levels pointed to a narrower gap. So a place that symmetry doesn't fix is usually taken from those bands, and is only rough.", "The change that spin–orbit coupling makes to the gap is from HSE06 made self-consistent with it.", "In our tests on 16 gaps under 4 eV, HSE06 with the coupling was 0.2 eV narrower than measured on average, and it can be 1 eV narrower in an ionic crystal.", "Coordinates of k are in the reciprocal axes of the conventional cell."], "values": {"band_gap_eV": 2.76, "gap_type": "indirect", "valence_top_at": "near k = (0.03, 0.98, 0.46)", "conduction_bottom_at": "zone-boundary point k = (0, 1, 0)", "least_direct_gap_eV": 3.36, "least_direct_gap_at": "near k = (0, 1, 0.3)", "band_gap_with_spin_orbit_eV": 2.34, "least_direct_gap_with_spin_orbit_eV": 2.82}, "structure": {"cell": {"a": 5.982, "b": 9.506, "c": 7.25}, "sites": [["Ca", "4a", 0, 0, 0], ["Bi", "4c", 0, 0.3312, 0.25], ["Ga", "4c", 0, 0.6508, 0.25], ["O", "8f", 0, 0.2415, 0.5453], ["O", "8g", 0.2301, 0.5118, 0.25]], "relaxed_in": "r²SCAN", "starting_structure": "a calculated one from the Alexandria database"}, "ground_state": {"method": "r²SCAN", "program": "dft", "energy_above_hull_meV_per_atom": 92, "band_gap_eV": 2.15, "band_gap_with_spin_orbit_eV": 1.75, "magnetic_order": "none"}, "run_times": {"this_property": ["HSE06 single point with band energies, 2 runs (14 atoms): 17 s (3×3×3 k-mesh, bands at 4 k-points) and 24 s (48 k-points, bands at 5 k-points) on 16 vCPUs (AMD EPYC).", "HSE06+SOC single point with band energies (14 atoms, 3×3×3 k-mesh, bands at 4 k-points): 99 s on 16 vCPUs (AMD EPYC).", "Together these used 37 vCPU-minutes."]}}